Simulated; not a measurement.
{"formula": "KLiHfTe3", "space_group": "P2_1/m", "property": "electric field gradients and quadrupole couplings", "method": {"name": "r²SCAN+rVV10", "program": "dft", "known_error": "In our tests on 74 crystals, 83 quadrupole couplings of various elements lay typically 10% from the measured ones, and within 25% four times in five, though small ones can be far off."}, "notes": ["The gradients are for atoms at rest. Vzz is the tensor's principal value of largest size. A coupling is the size of eQVzz/h, for the isotope's tabulated quadrupole moment Q (Stone, IAEA, INDC(NDS)-0833, 2021). A site's number counts its element's sites in the structure's order.", "Spin–orbit coupling is left out, which can move the gradients at and beside Hf and Te. In our tests it moved some heavy elements' by next to nothing, and Bi's in Bi₂Se₃ by over half.", "The remaining notes are on the crystal's structure and ground state.", "Without spin–orbit coupling, a narrow gap in r²SCAN+rVV10 of a compound of Sb, Te, Hg or Tl can be too wide as well as too narrow.", "With spin–orbit coupling a gap in r²SCAN+rVV10 is usually too narrow, so it needn't be nearer the real one than the gap without."], "caution": "Some of these results are doubtful; see the notes after them.", "structure": {"cell": {"a": 9.139, "b": 4.22, "c": 10.145, "beta": 108.16}, "sites": [["K", "2e", 0.2203, 0.25, 0.2653], ["Li", "2e", 0.0768, 0.25, 0.6003], ["Hf", "2e", 0.6828, 0.25, 0.1595], ["Te", "2e", 0.1144, 0.25, 0.8754], ["Te", "2e", 0.5442, 0.25, 0.8535], ["Te", "2e", 0.7624, 0.25, 0.4496]], "relaxed_in": "r²SCAN+rVV10", "starting_structure": "a calculated one from the Alexandria database"}, "values": {"sites": {"K": {"Vzz_1e21_V_per_m2": -0.44, "asymmetry": 0.85, "isotope": "39K", "quadrupole_coupling_size_MHz": 0.649, "highest_NQR_line_MHz": 0.362}, "Li": {"Vzz_1e21_V_per_m2": 0.021, "asymmetry": 0.31, "Vzz_axis": "at 38° to its shortest bond (to Te)", "isotope": "7Li", "quadrupole_coupling_size_MHz": 0.021, "highest_NQR_line_MHz": 0.01}, "Hf": {"Vzz_1e21_V_per_m2": -8.24, "asymmetry": 0.07, "isotope": "177Hf", "quadrupole_coupling_size_MHz": 672, "highest_NQR_line_MHz": 144}, "Te1": {"Vzz_1e21_V_per_m2": 6.63, "asymmetry": 0.54}, "Te2": {"Vzz_1e21_V_per_m2": -6.26, "asymmetry": 0.82}, "Te3": {"Vzz_1e21_V_per_m2": -5.59, "asymmetry": 0.78}}}, "ground_state": {"method": "r²SCAN+rVV10", "program": "dft", "energy_above_hull_meV_per_atom": 1, "magnetic_order": "none"}, "notes_on_the_results": {"notes": ["Where the asymmetry is near 1, Vzz's sign and axis say little."]}, "run_times": {"this_property": ["r²SCAN+rVV10 single point with electric field gradients (12 atoms, 120 k-points): 16 s on 16 vCPUs (Intel Xeon)."]}}